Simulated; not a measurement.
{"formula": "LaCu2In", "space_group": "Fm-3m", "property": "orbital make-up of the electronic states", "method": {"name": "r²SCAN, with Löwdin's projections of the states", "program": "our DFT code", "known_error": "In our tests on 61 crystals, our DFT code and VASP agreed within 0.05 eV on a centre and 1 point on a share nine times in ten, but another choice of orbitals often changes a share by 10 to 60% of itself, and typically moves a centre by 0.1 eV, or by 0.3 for an early metal's d and 0.7 for a metal's p."}, "notes": ["Our DFT code projects the states on free atoms' orbitals, made orthogonal by Löwdin's method, and our own script averages over energy, so counts and shares are approximate.", "A shell's centre is the mean energy of the middle 80% of its filled states, over all its element's atoms, and its marks are the means around their 10% and 90% points. Its count includes its share of the bonds, so a formally empty shell has one too.", "Energies are from the Fermi level, and states are counted down to −12 eV, or −17 for La 5d, In 5s and In 5p. A shell may have gaps between its marks, so its centre is a mean and needn't be a level. Weight in a distant band can pull a mark far out, and the centre too.", "Densities of states are of both spins, and are converged to about 5%, except beside narrow peaks and in dips. Those at the Fermi level are averaged over about 0.1 eV, so beside a steep edge they take in its tail.", "The rest of the states lies in shells that aren't named, such as most elements' outer s, or in no orbital, as between the atoms. Most metals' empty p shells aren't projected on, so their neighbours' counts and shares take in part of that weight.", "The d shell of La is wide enough to take in part of the neighbours' states, so its weight in the filled states and at the Fermi level can be too high.", "The f shell of La is empty in the free atom, so its count is mixed in from other states, and its weight in the filled states and at the Fermi level depends much on the projection.", "These states are calculated without spin–orbit coupling, which would split In 5p.", "The remaining notes are on the crystal's structure and ground state.", "A real form can lie above another if it is made at high pressure or temperature. DFT can also misrank two forms, as r²SCAN puts rutile above anatase, and hcp Co above bcc."], "structure": {"cell": {"a": 6.852}, "sites": [["La", "4a", 0, 0, 0], ["Cu", "8c", 0.25, 0.25, 0.25], ["In", "4b", 0.5, 0.5, 0.5]], "relaxed_in": "r²SCAN", "starting_structure": "a measured one from the Crystallography Open Database"}, "values": {"filled_shells": {"La 5d": {"electrons_per_atom": 2.7, "centre_eV": -2.13, "lower_mark_eV": -5.0, "upper_mark_eV": -0.3}, "La 4f": {"electrons_per_atom": 0.2, "centre_eV": -1.83, "lower_mark_eV": -3.3, "upper_mark_eV": -0.3}, "Cu 3d": {"electrons_per_atom": 9.7, "centre_eV": -2.75, "lower_mark_eV": -3.3, "upper_mark_eV": -2.1}, "In 5s": {"electrons_per_atom": 1.2, "centre_eV": -5.56, "lower_mark_eV": -6.8, "upper_mark_eV": -1.9}, "In 5p": {"electrons_per_atom": 2.4, "centre_eV": -2.14, "lower_mark_eV": -6.2, "upper_mark_eV": -0.3}}, "states_at_the_fermi_level_per_eV_per_atom": 0.35, "mean_states_per_eV_per_atom_in_ranges_from_the_fermi_level": {"−1.5 to 0 eV": 0.56, "−0.3 to 0 eV": 0.53, "0 to 0.3 eV": 0.27, "0 to 1.5 eV": 0.33}, "shares_at_the_fermi_level_percent": {"La 5d": 40, "In 5p": 34, "Cu 3d": 12, "La 4f": 4, "In 5s": 1, "the rest": 10}, "states_at_the_fermi_level_per_eV_per_atom_of_its_element": {"La 5d": 0.57, "La 4f": 0.053, "Cu 3d": 0.085, "In 5s": 0.01, "In 5p": 0.47}}, "ground_state": {"method": "r²SCAN", "program": "our DFT code", "energy_above_hull_meV_per_atom": 67, "magnetic_order": "none"}, "notes_on_the_results": {"notes": ["Within 1.5 eV of the Fermi level the density of states, per eV and atom and averaged over about 0.1 eV, is highest (1.16) at −0.45 eV. It stays above half of that from −0.58 to −0.18 eV. Within 1.5 eV of the Fermi level it is lowest (0.22) at +0.40 eV.", "The remaining notes are on the crystal's structure and ground state.", "Another structure of this formula, one from Alexandria in space group Pmma, lies 32 meV per atom below the crystal."]}, "run_times": {"this_property": ["Our DFT code, r²SCAN single point with density of states (4 atoms, 9×9×9 k-mesh, 17×17×17 k-mesh for the density of states): 9 s on 4 vCPUs (AMD EPYC)."]}}